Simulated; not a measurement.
{"formula": "Ru2TiSn", "space_group": "Fm-3m", "property": "point defect", "of": {"defect": "Ge on Sn's site"}, "method": {"name": "r²SCAN supercell at one k-point, searched from several starting structures in PBEsol, corrected for its size, and set against HSE06's band edges", "program": "VASP 6.6.1, with our DFT code for the band edges and the permittivity, and pydefect 0.10.1 for the correction"}, "notes": ["Charges from +2 to −2 were calculated, in a supercell of 52 atoms whose images lie 9.9 Å apart. There, at one mean-value k-point, away from Γ, VASP relaxed 15 defect structures with PBEsol, and then, with r²SCAN, the best at each charge that the defect held. A relaxation stops, often at its first step in the second functional, once it is predicted to gain under 4 meV more in the first or 8 meV in the second, and that gain is counted. One that runs out of steps may have up to 50 meV left. The size correction (after Kumagai and Oba) uses a static permittivity of 58, from our DFT code's perturbation theory with r²SCAN. That functional gives this crystal a direct gap of only 0.23 eV, so the permittivity is a rough one, from a coarse k-mesh that avoids the points of high symmetry.", "An electron that might trap itself beside it wasn't sought. Only the nearest neighbours are listed, so longer bonds may be left out.", "The remaining notes are on the crystal's structure and ground state.", "In an intermetallic compound, boride, carbide or silicide of a transition metal, the gap in r²SCAN can be too wide as well as too narrow."], "values": {"host_band_gap_eV": 0.67, "stable_charges": [0], "transition_levels": [], "formation_energy_with_fermi_level_at_valence_band_top_eV": {"0": 0.18}, "formation_energy_with_fermi_level_in_mid_gap_eV": 0.18, "growth_for_these_energies": {"favours_the_defect": "most", "chemical_potentials_from_elements_at_0_K_eV": {"Ge": -0.71, "Sn": -0.25}, "in_equilibrium_with": ["solid Ru₂TiGe from the Materials Project"]}}, "structure": {"cell": {"a": 6.252}, "sites": [["Ru", "8c", 0.25, 0.25, 0.25], ["Ti", "4a", 0, 0, 0], ["Sn", "4b", 0.5, 0.5, 0.5]], "relaxed_in": "r²SCAN", "starting_structure": "a calculated one from the Materials Cloud three-dimensional crystals database, as copied in the data set Massive Atomic Diversity"}, "ground_state": {"method": "r²SCAN", "program": "our DFT code", "energy_above_hull_meV_per_atom": 0, "magnetic_order": "none"}, "notes_on_the_results": {"notes": ["Aligned by the mean electrostatic potential, HSE06's valence-band top lies 0.22 eV below r²SCAN's, and its conduction-band bottom 0.29 eV above r²SCAN's, whose gap is 0.16 eV with the supercell's settings. These values leave out spin–orbit coupling, which hardly changes the ground state's gap. Unless it is said below, a deep level stays put while those edges move, so its depth changes by that edge's shift.", "The defect is neutral at every Fermi level, with no level in the gap.", "At a charge of 0, it has 8 Ru at 2.65 Å and 6 Ti at 3.10 Å, where Sn had 8 Ru at 2.71 Å and 6 Ti at 3.13 Å."], "on_the_method": {"known_error": "This sort of defect wasn't checked systematically, but donors' levels deeper than 0.1 eV were 0.4 eV from measured ones on average, and anion vacancies' 0.6 eV; formation energies were 0.5 eV off for Schottky and Frenkel pairs, nearly all in halides, and a like calculation of neutral oxygen vacancies was 0.8 eV off."}}, "run_times": {"this_property": ["Our DFT code, r²SCAN single point (4 atoms, 5×5×5 k-mesh): 4 s on 4 vCPUs (Intel Xeon Platinum 8259CL).", "Our DFT code, HSE06 single point (4 atoms, 6×6×6 k-mesh): 9 s on 16 vCPUs (AMD EPYC).", "Our DFT code, HSE06 single point with band energies (4 atoms, 6×6×6 k-mesh, bands at 2 k-points): 22 s on 16 vCPUs (AMD EPYC).", "Our DFT code, r²SCAN single point with band energies (4 atoms, 7×7×7 k-mesh, bands at 4 k-points): 4 s on 4 vCPUs (AMD EPYC).", "Our DFT code, r²SCAN DFPT permittivity and Born charges with their ground state (4 atoms, 5×5×5 k-mesh): 42 s on 4 vCPUs (AMD EPYC).", "Our DFT code, r²SCAN DFPT Γ-point phonons with their ground state (4 atoms, 5×5×5 k-mesh): 69 s on 4 vCPUs (AMD EPYC).", "pydefect, finite-size charge corrections, 12 runs: 2 to 3 s each on 4 vCPUs (AMD EPYC), summing to 33 s.", "Its runs, timed or not, include those on the perfect crystal, and any on an element, but not those behind its hull of competing phases."]}}